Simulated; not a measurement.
{"formula": "BaAg2In5", "space_group": "Immm", "property": "surface energy and work function", "of": {"face": "(1 0 0)", "termination": "BaAg2In5, with BaAg2In5 at 2.29 Å beneath it as cut"}, "method": {"name": "r²SCAN on a slab", "program": "dft", "known_error": "In our r²SCAN tests, work functions were 0.2 eV too low on average and up to 0.7 (37 faces of 16 crystals), and five elements' mean surface energies within 21% of measurement; compounds' are untested."}, "notes": ["The surface stress is rough: in our test on one face of a metal, it went from 0.8 to 1.9 N/m with the mesh and the thickness.", "The cut breaks 13.2 In–In (3.21 to 3.41 Å), 8.8 Ag–In (2.99 Å), 8.8 Ba–In (3.77 Å) and 4.4 Ba–Ag (3.62 Å) bonds per nm², for the two new faces together.", "The slab is bare and stoichiometric. A learned potential (PET-OMat) chose its cut and starting positions, from which r²SCAN relaxed it. A reconstruction may have been missed, and no other thickness was tried."], "values": {"surface_energy_J_per_m2": 0.59, "work_function_eV": 3.85, "tensile_surface_stress_averaged_over_directions_N_per_m": 1.5, "outer_atoms_move_out_from_slab_middle_A": {"Ba": -0.03, "Ag": -0.09, "In": {"least": 0.1, "greatest": 0.22}}}, "structure": {"cell": {"a": 4.572, "b": 8.117, "c": 11.194}, "sites": [["Ba", "2a", 0, 0, 0], ["Ag", "4j", 0.5, 0, 0.251], ["In", "2d", 0.5, 0, 0.5], ["In", "8l", 0, 0.1902, 0.3541]], "relaxed_in": "r²SCAN", "starting_structure": "a calculated one from the Alexandria database", "slab": {"atoms": 40, "thickness_A": 11.4, "surface_cell": {"a": 8.12, "b": 11.19, "gamma": 90.0}}}, "ground_state": {"method": "r²SCAN", "program": "dft", "energy_above_hull_meV_per_atom": 30, "magnetic_order": "none"}, "run_times": {"this_property": ["The learned potential PET-OMat, first guess at the structure, which DFT may not use (8 atoms): 10 s on 4 vCPUs (AMD EPYC).", "The learned potential PET-OMat, screening and relaxations of candidate slabs, 3 runs (at most 112 atoms): from 34 s (1 face) to 6.7 min (14 faces) on 16 vCPUs (AMD EPYC), summing to 8.0 min.", "r²SCAN relaxation in a fixed cell, 3 runs (cell with vacuum): from 43 s (16 atoms, 64 k-points, 4 steps) to 2.5 min (32 atoms, 20 k-points, 5 steps) on 16 vCPUs, summing to 4.1 min.", "r²SCAN relaxation in a fixed cell (40 atoms, 20 k-points, cell with vacuum, 5 steps): 2.9 min on 4 vCPUs (AMD EPYC).", "r²SCAN single point, 3 runs: from 2.2 min (40 atoms, 35 k-points, cell with vacuum) to 7.0 min (8 atoms, 1,015 k-points) on 4 vCPUs, summing to 12 min.", "r²SCAN single point, 4 runs: from 77 s (16 atoms, 144 k-points, cell with vacuum) to 2.4 min (32 atoms, 48 k-points, cell with vacuum) on 16 vCPUs (Intel Xeon), summing to 6.4 min.", "r²SCAN single point (8 atoms, 1,127 k-points): 61 s on 4 vCPUs (Intel Xeon 6975P-C).", "Together these used 6.0 vCPU-hours.", "These runs were for 4 cuts of its faces together."]}}